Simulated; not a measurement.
{"formula": "Co(N2H5)2(SO4)2", "space_group": "P-1", "property": "electric field gradients and quadrupole couplings", "method": {"name": "r²SCAN+U+rVV10 (U = 2.3 eV on Co)", "program": "dft", "known_error": "In our tests on 74 crystals, none a known magnet or with a U, 83 quadrupole couplings lay typically 10% from the measured ones, but small ones can be far off, and in four salts with nearly degenerate d orbitals Fe's Mössbauer splittings were mostly 1.6 to 3 times too large."}, "notes": ["The gradients are for atoms at rest. Vzz is the tensor's principal value of largest size. A coupling is the size of eQVzz/h, for the isotope's tabulated quadrupole moment Q (Stone, IAEA, INDC(NDS)-0833, 2021). A site's number counts its element's sites in the structure's order.", "The gradients are those of the magnetic state, whose order, uneven filling of the orbitals or slight distortion can give a site a gradient or an asymmetry that the structure's symmetry forbids. Where it makes a site's atoms differ, the largest is given. An NQR line leaves out the hyperfine field of that order, which would split it.", "Our tests had no ²H, and no ¹⁴N in a molecule. Where water or a CH₃, NH₃ or NH₄ group turns, a measured coupling is an average, and can be far smaller.", "The remaining notes are on the crystal's structure and ground state.", "In our tests on oxides, the gap in r²SCAN with a U missed measured ones by 0.5 eV on average, and was about as often too wide as too narrow.", "r²SCAN+U+rVV10 can choose the wrong magnetic order, or give one to a crystal that really has none."], "caution": "Some of these results are doubtful; see the notes after them.", "values": {"sites": {"Co": {"Vzz_1e21_V_per_m2": -12.6, "asymmetry": 0.83, "Vzz_axis": "at 72° to its shortest bond (to O)", "isotope": "59Co", "quadrupole_coupling_size_MHz": 128, "highest_NQR_line_MHz": 25.4}, "N1": {"Vzz_1e21_V_per_m2": 10.4, "asymmetry": 0.82, "isotope": "14N", "quadrupole_coupling_size_MHz": 5.15, "highest_NQR_line_MHz": 4.92}, "N2": {"Vzz_1e21_V_per_m2": 6.44, "asymmetry": 0.15, "isotope": "14N", "quadrupole_coupling_size_MHz": 3.18, "highest_NQR_line_MHz": 2.5}, "H1": {"Vzz_1e21_V_per_m2": 3.25, "asymmetry": 0.13, "isotope": "2H", "quadrupole_coupling_size_MHz": 0.224, "highest_NQR_line_MHz": 0.176}, "H2": {"Vzz_1e21_V_per_m2": 2.95, "asymmetry": 0.15, "isotope": "2H", "quadrupole_coupling_size_MHz": 0.204, "highest_NQR_line_MHz": 0.16}, "H3": {"Vzz_1e21_V_per_m2": 3.05, "asymmetry": 0.08, "isotope": "2H", "quadrupole_coupling_size_MHz": 0.211, "highest_NQR_line_MHz": 0.162}, "H4": {"Vzz_1e21_V_per_m2": 2.4, "asymmetry": 0.06, "isotope": "2H", "quadrupole_coupling_size_MHz": 0.166, "highest_NQR_line_MHz": 0.127}, "H5": {"Vzz_1e21_V_per_m2": 2.54, "asymmetry": 0.05, "isotope": "2H", "quadrupole_coupling_size_MHz": 0.175, "highest_NQR_line_MHz": 0.133}, "S": {"Vzz_1e21_V_per_m2": -0.63, "asymmetry": 0.64, "isotope": "33S", "quadrupole_coupling_size_MHz": 1.05, "highest_NQR_line_MHz": 0.562}, "O1": {"Vzz_1e21_V_per_m2": 13.9, "asymmetry": 0.17, "isotope": "17O", "quadrupole_coupling_size_MHz": 8.62, "highest_NQR_line_MHz": 2.57}, "O2": {"Vzz_1e21_V_per_m2": 13.3, "asymmetry": 0.16, "isotope": "17O", "quadrupole_coupling_size_MHz": 8.25, "highest_NQR_line_MHz": 2.46}, "O3": {"Vzz_1e21_V_per_m2": 13.4, "asymmetry": 0.08, "isotope": "17O", "quadrupole_coupling_size_MHz": 8.29, "highest_NQR_line_MHz": 2.49}, "O4": {"Vzz_1e21_V_per_m2": 14.0, "asymmetry": 0.09, "isotope": "17O", "quadrupole_coupling_size_MHz": 8.69, "highest_NQR_line_MHz": 2.6}}}, "structure": {"cell": {"a": 5.322, "b": 5.729, "c": 7.25, "alpha": 92.91, "beta": 105.5, "gamma": 98.5}, "sites": [["Co", "1a", 0, 0, 0], ["N", "2i", 0.063, 0.8269, 0.2558], ["N", "2i", 0.2599, 0.6747, 0.2834], ["H", "2i", 0.1209, 0.941, 0.378], ["H", "2i", 0.108, 0.2774, 0.7376], ["H", "2i", 0.2126, 0.5471, 0.1701], ["H", "2i", 0.2778, 0.5972, 0.412], ["H", "2i", 0.4373, 0.7809, 0.2882], ["S", "2i", 0.3609, 0.7481, 0.7809], ["O", "2i", 0.1611, 0.7288, 0.8924], ["O", "2i", 0.3045, 0.529, 0.6491], ["O", "2i", 0.34, 0.9552, 0.668], ["O", "2i", 0.3708, 0.2333, 0.0844]], "relaxed_in": "r²SCAN+U+rVV10 (U = 2.3 eV on Co)", "starting_structure": "a calculated one from the Materials Cloud three-dimensional crystals database, as copied in the data set Massive Atomic Diversity"}, "ground_state": {"method": "r²SCAN+U+rVV10", "program": "dft", "energy_above_hull_meV_per_atom": 87, "magnetic_order": "antiferromagnetic"}, "notes_on_the_results": {"notes": ["By Löwdin's projections, Co's d orbitals hold 7.22 electrons, and dxy + dx²−y² − (dxz + dyz)/2 − dz² is −0.31, with z along the axis of Vzz. These counts move charge from anions to cations, so they compare only between sites with like neighbours, and to about 0.03 electron. A positive imbalance makes Vzz more positive, but uneven p orbitals, which aren't counted, often outweigh it.", "Where the asymmetry is near 1, Vzz's sign and axis say little.", "The remaining notes are on the crystal's structure and ground state.", "One compound that might be among its lowest competing phases, Co₉S₈ (structure by analogy, space group C222, with 34 atoms in its primitive cell), went uncalculated, so the energy above the hull may be too low.", "The electrons with a U may settle in several states, and this is the lowest that a search found in this cell."]}, "run_times": {"this_property": ["r²SCAN+U+rVV10 single point with electric field gradients (50 atoms, 96 k-points, spin-polarised): 93 s on 16 vCPUs (AMD EPYC).", "r²SCAN+U+rVV10 single point (50 atoms, 96 k-points, spin-polarised): 2.2 min on 16 vCPUs (AMD EPYC).", "Together these used 61 vCPU-minutes."]}}